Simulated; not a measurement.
{"material": "amorphous Co₈₁Hf₁₀Zr₉", "nominal_atomic_percent": {"Co": 81.0, "Hf": 10.0, "Zr": 9.0}, "how_its_cells_were_made": "The learned potential PET-OMat-S 1.0 cooled 4 melts of about 100 atoms (starting temperature 1800 to 2100 K) at 14 to 16 K/ps, with its pressure corrected to DFT's, to 45% of their starting temperature, and then to 300 K in a few ps. VASP, in r²SCAN at one k-point, with collinear spin from a ferromagnetic start, then relaxed each glass's atoms and volume at 0 K. So fast a quench leaves more disorder than a real glass has, and the composition may really crystallise or unmix.", "cell": "Number 4 of 4. One cell's values scatter about the glass's.", "atoms_in_the_cell": {"Co": 82, "Hf": 10, "Zr": 9}, "structure": {"method": "A learned potential's quench, relaxed in r²SCAN by VASP.", "cubic_cell_side_angstrom": 10.899, "positions_angstrom": {"Co": [[7.73, 7.72, 0.0], [6.22, 1.2, 5.88], [2.62, 1.78, 9.74], [2.77, 2.98, 2.69], [3.61, 4.53, 8.81], [7.36, 5.41, 10.65], [2.44, 2.64, 5.03], [8.44, 5.37, 4.62], [9.22, 7.7, 3.87], [9.12, 10.26, 2.83], [8.39, 7.56, 6.01], [3.54, 4.56, 4.36], [1.43, 8.48, 7.93], [0.55, 5.08, 10.74], [7.76, 6.57, 8.52], [3.21, 8.6, 9.89], [1.05, 0.98, 6.06], [6.8, 5.84, 6.41], [4.0, 7.5, 1.07], [7.39, 3.22, 4.8], [10.87, 10.24, 7.45], [7.37, 9.11, 9.2], [2.68, 3.68, 0.24], [5.75, 4.99, 4.55], [10.43, 0.27, 1.0], [6.85, 6.96, 3.86], [2.69, 10.64, 7.96], [7.9, 3.67, 6.89], [4.96, 10.02, 6.4], [3.94, 0.02, 10.32], [7.03, 3.04, 10.48], [1.33, 3.66, 9.0], [9.2, 4.36, 0.81], [4.28, 4.65, 2.03], [3.74, 8.39, 7.35], [4.46, 6.57, 3.32], [1.9, 8.36, 1.11], [0.64, 8.05, 3.67], [6.88, 10.75, 7.63], [5.65, 9.22, 0.33], [10.24, 5.56, 2.81], [2.39, 4.5, 6.67], [5.33, 8.7, 2.74], [9.72, 9.19, 9.98], [4.57, 6.11, 6.9], [9.15, 5.56, 6.94], [8.07, 1.23, 3.87], [9.36, 3.38, 3.53], [9.76, 7.74, 8.3], [3.01, 8.51, 3.29], [3.58, 10.13, 1.57], [6.35, 10.83, 2.13], [4.94, 7.92, 5.18], [6.95, 2.13, 8.28], [2.02, 1.14, 1.23], [4.85, 2.67, 9.39], [2.59, 2.28, 7.48], [4.58, 10.38, 4.11], [5.07, 4.65, 10.79], [7.54, 8.58, 2.2], [2.71, 0.7, 3.51], [2.76, 5.99, 10.61], [1.11, 10.09, 2.48], [6.37, 0.53, 10.14], [6.33, 4.6, 8.62], [0.43, 1.49, 8.26], [10.79, 6.0, 5.03], [4.73, 0.93, 8.0], [2.83, 6.63, 8.41], [1.09, 4.3, 4.08], [6.04, 6.69, 1.4], [9.59, 6.4, 10.32], [10.77, 8.0, 6.19], [8.07, 10.11, 0.52], [10.08, 9.92, 4.99], [0.9, 7.49, 10.11], [6.37, 8.17, 7.19], [8.73, 9.49, 7.23], [3.65, 0.93, 5.85], [5.11, 9.65, 8.8], [8.36, 6.37, 1.92], [0.03, 2.14, 10.42]], "Hf": [[0.44, 3.31, 1.71], [5.3, 7.0, 9.49], [0.53, 5.88, 7.97], [2.05, 9.71, 5.44], [1.94, 6.01, 2.29], [9.24, 3.82, 9.15], [4.77, 2.01, 0.91], [8.92, 1.14, 6.3], [8.99, 0.64, 9.35], [0.0, 1.26, 3.77]], "Zr": [[6.9, 4.28, 2.25], [10.85, 3.45, 6.28], [8.38, 1.75, 1.34], [10.21, 8.22, 1.36], [4.97, 3.41, 6.64], [2.47, 6.73, 5.38], [7.19, 9.71, 4.78], [5.17, 2.12, 3.8], [1.18, 10.33, 10.17]]}}, "density": {"method": "The volume that VASP's r²SCAN gave after the learned potential's quench.", "known_error": "Against 31 measured amorphous metals it was 3% high on average, and its root-mean-square error in a change was 9%.", "g_per_cm3": 9.54}}